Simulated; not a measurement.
{"formula": "CaPtP", "space_group": "I4_1md", "property": "relaxed structure and formation energy", "method": {"name": "r²SCAN", "program": "our DFT code", "known_error": "On compounds other than oxides and halides in our tests, it missed measured formation enthalpies by 0.06 eV per atom and volumes by 1.6% on average. Its competing phases and elements may have used any of our builds. Put on one zero, their energies agreed within 0.13 meV per atom in nine of ten, but about one magnetic run in fifty ended in another state."}, "notes": ["A learned potential took the relaxation's first steps, and DFT finished it. No distortion of lower symmetry was looked for, except any that an order of spins or orbitals brings, so the crystal may be unstable against one.", "The values with spin–orbit coupling rest on a further run, with no atom moved. All the others leave it out. In our tests on six compounds, our DFT code and VASP differed by 0.01 eV per atom on average in the coupling's effect on the formation energy.", "The hull is built from a list of measured and predicted phases of these elements, in the same method. Most of those were relaxed by a learned potential and then loosely by DFT, which in a few left the potential's cell as it was.", "In our tests the cohesive energies of 22 transition metals missed by 0.4 eV per atom on average, and a compound carries its elements' errors in proportion.", "The states at the Fermi level are averaged over about 0.1 eV.", "A label such as Ca1 counts that element's sites, in the structure's order.", "The formation energy is relative to fcc Ca, fcc Pt and black P (measured enthalpies usually start from red P or else from white P, which lies higher)."], "structure": {"cell": {"a": 4.113, "c": 41.848}, "sites": [["Ca", "4a", 0, 0, 0], ["Ca", "4a", 0, 0, 0.1668], ["Ca", "4a", 0, 0, 0.333], ["Pt", "4a", 0, 0, 0.5282], ["Pt", "4a", 0, 0, 0.6938], ["Pt", "4a", 0, 0, 0.8618], ["P", "4a", 0, 0, 0.4721], ["P", "4a", 0, 0, 0.6382], ["P", "4a", 0, 0, 0.8054]], "relaxed_in": "r²SCAN", "before_relaxation": {"source": "a calculated one from the Open Quantum Materials Database", "space_group": "I4_1md", "cell": {"a": 4.131, "c": 42.185}, "sites": [["Ca", "4a", 0, 0, 0], ["Ca", "4a", 0, 0, 0.1665], ["Ca", "4a", 0, 0, 0.333], ["Pt", "4a", 0, 0, 0.5281], ["Pt", "4a", 0, 0, 0.694], ["Pt", "4a", 0, 0, 0.8618], ["P", "4a", 0, 0, 0.4721], ["P", "4a", 0, 0, 0.6384], ["P", "4a", 0, 0, 0.8056]]}}, "values": {"formation_energy_eV_per_atom": -1.268, "energy_above_hull_meV_per_atom": 22, "cohesive_energy_eV_per_atom": 4.98, "band_gap_eV": 0.0, "states_at_fermi_level_per_eV_per_atom": 0.35, "unenhanced_sommerfeld_coefficient_mJ_per_K2_per_mol_of_atoms": 0.82, "density_g_per_cm3": 7.49, "volume_Å3_per_atom": 19.66, "magnetic_order": "none", "formation_energy_with_spin_orbit_eV_per_atom": -1.253, "band_gap_with_spin_orbit_eV": 0.0, "states_at_fermi_level_with_spin_orbit_per_eV_per_atom": 0.37, "dimensions_of_bonding": 3, "is_polar": true, "nearest_neighbours_Å": {"Pt–P": 2.33, "Ca–Pt": 3.08}, "neighbours": {"Ca1, Ca2 and Ca3": "6 P at 3.09 to 3.15 Å and 6 Pt at 3.08 to 3.15 Å [CaP₆ trigonal prism]", "Pt1, Pt2 and Pt3": "3 P at 2.33 to 2.37 Å and 6 Ca at 3.08 to 3.15 Å [PtP₃ trigonal plane]", "P1 and P3": "3 Pt at 2.35 to 2.37 Å and 6 Ca at 3.10 to 3.13 Å", "P2": "3 Pt at 2.33 Å and 6 Ca (2 at 3.09 and 4 at 3.15 Å)"}, "lowest_mixture_of_other_formulas": [{"formula": "Ca3Pt2P3", "space_group": "Cmcm", "share_of_atoms": 0.485, "formation_energy_eV_per_atom": -1.238, "structure_is_from": "Alexandria"}, {"formula": "Ca4Pt5P5", "space_group": "Cmcm", "share_of_atoms": 0.424, "formation_energy_eV_per_atom": -1.167, "structure_is_by_analogy": true}, {"formula": "CaPt2", "space_group": "Fd-3m", "share_of_atoms": 0.091, "formation_energy_eV_per_atom": -1.024, "structure_is_from": "the Materials Project"}], "energy_above_that_mixture_meV_per_atom": -80}, "notes_on_the_results": {"notes": ["Through its 6 P, each Ca shares faces with 2 Ca, edges with 6 Ca and 6 Pt, and corners with 12 Ca (Ca–P–Ca 135 to 137°) and 6 Pt. Through its 3 P, each Pt shares edges with 6 Ca, and corners with 6 Ca and 6 Pt (Pt–P–Pt 118 to 124°).", "The crystal lies 22 meV per atom above another structure of this formula, one from the Materials Project in space group Pmc2_1. That structure has a formation energy of −1.290 eV per atom and 19.7 Å³ per atom, and is listed with 12 atoms in its primitive cell. On its own mesh of k-points, that structure's gap is zero in r²SCAN. The Materials Project or the COD lists a sample in that space group.", "The relaxed crystal is itself among the listed phases, one built by analogy with a form of CaPtAs.", "No lower state came from starting with parallel spins."]}, "run_times": {"relaxation_and_ground_state": ["The learned potential PET-MAD, first guess at the structure, which DFT may not use (18 atoms): 16 s on 4 vCPUs (AMD EPYC).", "Our DFT code, r²SCAN single point, 2 runs (18 atoms): 23 s (121 k-points, light settings) and 53 s (49 k-points, spin-polarised) on 4 vCPUs (Intel Xeon).", "Our DFT code, r²SCAN single point, 3 runs (18 atoms): from 9 s (121 k-points, spin-polarised, light settings) to 15 s (288 k-points) on 16 vCPUs (AMD EPYC), summing to 37 s.", "Our DFT code, r²SCAN relaxation (18 atoms, 121 k-points, 5 steps): 13 s on 16 vCPUs (AMD EPYC).", "Our DFT code, r²SCAN single point with band energies (18 atoms, 121 k-points, bands at 79 k-points): 17 s on 16 vCPUs (AMD EPYC).", "Our DFT code, r²SCAN single point with density of states (18 atoms, 49 k-points, 392-point k-mesh for the density of states): 20 s on 16 vCPUs (AMD EPYC).", "Our DFT code, r²SCAN+SOC single point with density of states (18 atoms, 49 k-points, 392-point k-mesh for the density of states): 59 s on 16 vCPUs (Intel Xeon).", "Together these used 45 vCPU-minutes."]}}